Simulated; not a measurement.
{"formula": "C8H6Br2CuN2", "space_group": "C2/m", "property": "effective masses", "method": {"name": "r²SCAN+rVV10 without spin–orbit coupling or phonons, as the bare bands' conductivity masses, averaged over each edge's carriers at 300 K", "program": "The DFT code and BoltzTraP2 26.3.1", "known_error": "We have no test on magnets or on bands as narrow as its electrons' and holes', whose masses depend strongly on the functional, and whose real carriers often hop as small polarons."}, "notes": ["A carrier's mass is the harmonic mean over directions.", "The distance to the next band is the least at one k-point, among the states within 0.1 eV of the edge.", "The masses are averaged over magnetic domains.", "The moments are held in their order, which a real crystal may have lost at 300 K. Another order, even of nearly the same energy, can halve or double a heavy mass.", "Values are capped at 50 mₑ. A heavier mass is only rough, and the interpolation's noise can make it far too light.", "The remaining notes are on the crystal's structure and ground state.", "r²SCAN binds monovalent Cu in halides too weakly against divalent Cu and the metal, by 0.3 to 0.5 eV for each Cu atom in our tests against measurement. So it makes the real CuCl, CuBr and CuI unstable, and halides with less Cu too stable.", "Without a U, the gap in r²SCAN+rVV10 of a compound with moments on an open d shell can be several times too narrow.", "r²SCAN+rVV10 can choose the wrong magnetic order, or give one to a crystal that really has none."], "caution": "Some of these results are doubtful; see the notes after them.", "values": {"electron_mass_mₑ": 26, "electron_masses_by_direction_mₑ": {"along b": 11, "normal to the bc plane": "over 50", "along c": "over 50"}, "electron_density_of_states_mass_mₑ": 13, "effective_density_of_conduction_states_at_300_K_per_cm3": 1.2e+21, "distance_to_the_next_conduction_band_of_its_spin_eV": 0.0, "hole_mass_mₑ": 8.5, "hole_masses_by_direction_mₑ": {"along b": 3.1, "along a": 31, "normal to the ab plane": "over 50"}, "hole_density_of_states_mass_mₑ": 11, "effective_density_of_valence_states_at_300_K_per_cm3": 9.2e+20, "distance_to_the_next_valence_band_of_its_spin_eV": 0.0}, "structure": {"cell": {"a": 12.794, "b": 6.91, "c": 10.337, "beta": 107.45}, "sites": [["Cu", "4i", 0.0418, 0, 0.3399], ["C", "8j", 0.023, 0.3962, 0.7797], ["C", "8j", 0.0862, 0.2977, 0.8954], ["C", "8j", 0.1044, 0.3982, 0.4304], ["C", "8j", 0.1461, 0.3984, 0.0074], ["N", "8j", 0.0402, 0.2966, 0.3301], ["H", "8j", 0.0846, 0.1412, 0.8956], ["H", "8j", 0.1568, 0.3217, 0.5171], ["H", "8j", 0.1923, 0.3206, 0.0974], ["Br", "4i", 0.1412, 0, 0.6323], ["Br", "4i", 0.1923, 0, 0.2482]], "relaxed_in": "r²SCAN+rVV10", "starting_structure": "a measured one from the Crystallography Open Database"}, "ground_state": {"method": "r²SCAN+rVV10", "program": "dft", "energy_above_hull_meV_per_atom": 248, "magnetic_order": "antiferromagnetic"}, "notes_on_the_results": {"notes": ["Electrons: 11.4 mₑ along b, 51 normal to the bc plane and 130 along c, with a harmonic mean of 26.1. Their density-of-states mass, with all bands and valleys, is 12.9 mₑ. At the edge's own wavevector, the next band of its spin lies 0.08 eV higher. Among the states within 0.1 eV of the edge, that vertical distance falls to zero.", "Holes: 3.14 mₑ along b, 30.7 along a and 450 normal to the ab plane, with a harmonic mean of 8.49. Their density-of-states mass, with all bands and valleys, is 11.1 mₑ. At the edge's own wavevector, the next band of its spin lies 0.03 eV lower. Among the states within 0.1 eV of the edge, that vertical distance falls to zero.", "The gap of these bands, 1.21 eV, is well under HSE06's, 2.66, but HSE06 can overstate the gaps of such compounds, so either may be the nearer.", "The magnetic cell is twice as large as the crystal's primitive cell. That folds the bands, so the next band can be the same one, brought from another wavevector."]}, "run_times": {"this_property": ["r²SCAN+rVV10 single point with band energies, 8 runs (76 atoms, 60 k-points, spin-polarised): from 54 s (bands at 2 k-points) to 4.6 min (bands at 270 k-points) on 16 vCPUs (AMD EPYC), summing to 27 min.", "BoltzTraP2, band interpolation and Boltzmann transport (76 atoms, 20 bands, 514 irreducible k-points): 5 s on 4 vCPUs (Intel Xeon).", "Together these used 7.2 vCPU-hours."]}}